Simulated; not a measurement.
{"film": "amorphous CaMgSi₂O₆", "guest": "Rh", "charge": "0", "method": "Plane-wave PAW DFT in our DFT code, at Γ, in fixed periodic cells with one added atom of the guest. Many starts were proposed by a learned potential, and r²SCAN found every structure here, with a cutoff of 330 eV, coarse grids and a held total spin. Energies are single points at those structures, with a free spin and the program's search for lower electronic states, in r²SCAN, r²SCAN+rVV10 and PBEsol at 570 eV, and in HSE06 and DD-PBE0 at 510 eV. (The cutoffs are smooth, and the program's warnings quote their upper ends, 10% higher.) Another method may prefer another site, spin or path than r²SCAN's. DD-PBE0 is PBE0 with 1/ε∞ of exact exchange, here 0.38. A full shell with a wide gap was tested for a magnetic state only in r²SCAN. There is no spin–orbit coupling, and no thermal or zero-point term. A cell's highest filled and lowest empty Kohn–Sham levels are given where they lie at the guest, shifted for its images, which can put them outside the gap.", "cells": "The film is modelled by 6 periodic cells, with no surface, which were chosen from 8 for a low energy, a wide gap and few dangling bonds. First the learned potential PET-MAD-S 1.6 quenched them from the melt at a median rate of about 70 K/ps, with springs to keep hot anions from pairing. r²SCAN, in an earlier build of our DFT code, then aged each by keeping whichever of over 100 local disturbances lowered it, and r²SCAN+rVV10 relaxed it to zero stress. This record uses 2 of them.", "check_against_measurements": "This film and charge haven't been checked. In the method's main check, which it missed, singly charged ions' barriers in SiO₂ and As₂Se₃ were about a quarter too low. Six looser comparisons were from 56% too low to 31% too high, and four disputed or doubtful measurements were missed by factors of 2 to 9.", "known_errors": "Cells' barriers scatter by a median 21% of their mean. A missed chain leaves a barrier too high, and a missed site too low. Searched twice as hard from another seed, 11 barriers under 2.8 eV moved by a mean of 7% (37% at worst). Higher ones are usually too high: 11 moved by a mean of 12% (39% at worst), mostly downwards. The RPA, at r²SCAN's structures, differed from 113 full shells' barriers by a mean of 4%, and VASP's r²SCAN from 14 barriers by 1%. In cells four times as large, 9 barriers at charge +1 moved by a mean of 1.4%, and 3 other saddles weren't found again. Real films have rarer and deeper traps, and other defects, than a few small cells do.", "film_alone": {"atoms_in_a_cell": {"Ca": 11, "Mg": 11, "O": 66, "Si": 22}, "density_g_per_cm3": 2.88, "r²SCAN_permittivity_at_Γ_as_a_median_of_three_cells": {"static": 7.91, "optical": 2.63}, "gap_at_Γ_eV": {"r²SCAN": 4.8, "r²SCAN+rVV10": 4.7, "PBEsol": 4.13, "HSE06": 5.9, "DD-PBE0": 7.95}}, "definitions": "A cell's barrier is the highest top on the lowest chain of hops found that takes the guest from its lowest site to a site at least 10 Å away, and counts from the lowest site. The search, in r²SCAN, pulled the guest from the low sites in many directions, ran elastic bands between some of them, converged the saddles that mattered, and relaxed to both sides of each. The other methods were run only at the first site and r²SCAN's one or two highest tops, so they can miss their own highest. It's that atom's own barrier, with no field and no other defect. The charge is the whole cell's, and the barrier has no correction for its images. The film's strain energy is that of its atoms as they stand, with the guest taken away, over the untouched film. Its lasting change compares the last site with the first, each emptied and relaxed. Two of the film's atoms count as bonded up to 0.33 Å over their covalent radii's sum, unless both are Si, Ge, B or P and they share two or more N, O or C neighbours. A bond is listed as broken or made only if their distance also changes by over 0.5 Å, and a metal's contacts with metals, Si or Ge aren't listed.", "this_charge's_mean_energy_over_the_stablest_at_mid-gap_eV": {"r²SCAN": 0.53, "HSE06": 0.95}, "mean_barrier_eV": {"r²SCAN": 2.05, "r²SCAN+rVV10": 2.06, "PBEsol": 1.88, "HSE06": 1.98, "DD-PBE0": 2.04}, "methods_spread_percent_of_r²SCAN's": 9, "methods_agree_on_the_cells'_order": true, "rates": {"about": "log₁₀ of the rate a second of such a move, from each method's mean barrier, with an assumed prefactor of 10¹³ a second, no field, and the film and the charge unchanged. An error of 0.2 eV is 1.5 powers of ten at 400 °C.", "100 °C": {"r²SCAN": -14.7, "r²SCAN+rVV10": -14.8, "PBEsol": -12.4, "HSE06": -13.7, "DD-PBE0": -14.6, "r²SCAN's_slowest_and_fastest_cells": [-18.9, -10.6]}, "400 °C": {"r²SCAN": -2.3, "r²SCAN+rVV10": -2.4, "PBEsol": -1.1, "HSE06": -1.8, "DD-PBE0": -2.3, "r²SCAN's_slowest_and_fastest_cells": [-4.7, -0.1]}}, "by_cell": {"cell 1": {"search": "6 paths that a learned potential proposed, 807 pulls and 16 bands met 261 sites and 96 converged saddles, in 25,619 force calls, of which the last 3,884 gained little or nothing. It had gone on from a lower site that was found after it first ended.", "barrier_eV": {"r²SCAN": 1.75, "r²SCAN+rVV10": 1.76, "PBEsol": 1.65, "HSE06": 1.7, "DD-PBE0": 1.78}, "r²SCAN": {"lowest_site": {"film's_bonds_changed": {"broken": {"Ca–O": 21, "Mg–O": 13, "Si–O": 3}, "made": {"Ca–O": 16, "Mg–O": 15, "Si–O": 3}}, "neighbours_Å": "O 2.02, O 2.10, O 2.23, Mg 2.69, Mg 2.77, Ca 2.98", "guest's_Bader_charge_e": -0.16, "cell's_moment_μB": 1.0, "guest's_Hirshfeld_moment_μB": 0.74, "highest_filled_level": {"over_the_film's_valence_edge_eV": 2.48, "share_on_the_guest": 0.79}, "lowest_empty_level": {"over_the_film's_valence_edge_eV": 4.18, "share_on_the_guest": 0.59}, "film's_strain_energy_eV": 1.45, "atoms_within_3.6_Å_of_the_guest_xyz": "O -0.82 1.49 -1.09; O 1.33 -1.35 0.91; O 1.86 0.33 -1.19; Mg 0.38 -0.44 2.62; Mg -2.60 -0.94 -0.13; Ca 0.78 -2.54 -1.34; O 1.44 2.64 0.28; Ca 0.35 0.51 -2.98; Si 2.40 1.77 -0.66; O -2.84 0.65 1.04; O -0.77 2.04 2.33; Si -2.02 1.01 2.35; Si -2.35 1.78 -1.42; Si 1.07 -2.88 1.42; O -1.52 -0.36 3.09; Ca 3.42 -0.79 0.20; O -0.14 -3.52 0.58"}, "highest_top": {"distance_from_the_lowest_site_Å": 5.1, "film's_bonds_changed_since_then": {"broken": {"Ca–O": 2, "Mg–O": 1}, "made": {"Ca–O": 3, "Mg–O": 2}}, "neighbours_Å": "O 2.08, O 2.16, Si 2.44, Ca 2.61, O 2.62, Ca 2.86", "guest's_Bader_charge_e": -0.05, "cell's_moment_μB": 1.0, "guest's_Hirshfeld_moment_μB": 0.85, "highest_filled_level": {"over_the_film's_valence_edge_eV": 2.27, "share_on_the_guest": 0.76}, "lowest_empty_level": {"over_the_film's_valence_edge_eV": 3.84, "share_on_the_guest": 0.74}, "film's_strain_energy_eV": 1.07, "atoms_within_3.6_Å_of_the_guest_xyz": "O 0.19 1.87 -0.89; O 1.34 -1.66 0.36; Si 0.73 -1.39 1.86; Ca -2.08 0.67 -1.42; Si 1.51 2.14 0.08; O -0.86 -1.59 1.91; Ca 0.50 -1.95 -2.04; O 1.28 -0.01 2.60; O -1.15 1.32 2.46; O 2.81 1.24 -0.04; Si 0.43 1.41 2.71; O 1.10 2.47 1.65; O -3.37 -0.20 0.53; O -1.55 -1.23 -2.79; Mg -2.52 -0.69 2.22; O 1.76 -0.30 -2.95"}, "hops": [{"top_eV": 1.74, "neighbours_at_the_top_Å": "O 2.18, O 2.28, O 2.29, Ca 2.59, Mg 2.64, Ca 2.90", "next_site_eV": 1.15, "neighbours_there_Å": "O 2.11, O 2.14, Ca 2.70", "guest_moves_Å": 5.2, "film's_largest_move_Å": 1.2, "lesser_sites_passed": 3}, {"top_eV": 1.67, "neighbours_at_the_top_Å": "O 2.23, O 2.25, Ca 2.58, O 2.62", "next_site_eV": 1.16, "neighbours_there_Å": "O 2.06, O 2.06, Ca 2.80", "guest_moves_Å": 2.8, "film's_largest_move_Å": 1.1, "lesser_sites_passed": 1}, {"top_eV": 1.52, "neighbours_at_the_top_Å": "O 2.01, O 2.14, O 2.31, Si 2.33, Ca 2.73, Ca 2.93", "next_site_eV": 1.2, "neighbours_there_Å": "O 2.04, O 2.07, O 2.43, Ca 2.75, Ca 2.79, Ca 2.97, Ca 3.44", "guest_moves_Å": 1.6, "film's_largest_move_Å": 0.8}, {"top_eV": 1.75, "neighbours_at_the_top_Å": "O 2.08, O 2.16, Si 2.44, Ca 2.61, O 2.62, Ca 2.86", "next_site_eV": 0.56, "neighbours_there_Å": "O 2.24, O 2.36, O 2.46, Si 2.46, O 2.64, Ca 3.42", "guest_moves_Å": 3.9, "film's_largest_move_Å": 0.6, "lesser_sites_passed": 7}, {"top_eV": 1.21, "neighbours_at_the_top_Å": "O 2.21, O 2.25, O 2.42, O 2.64, Ca 2.75", "next_site_eV": 0.07, "neighbours_there_Å": "O 2.02, O 2.12, Si 2.23, O 2.55, Ca 2.81", "guest_moves_Å": 2.1, "film's_largest_move_Å": 1.4, "lesser_sites_passed": 1}, {"top_eV": 1.11, "top_is": "the highest point of a pull or a band, as no saddle converged", "neighbours_at_the_top_Å": "O 2.12, Si 2.22, O 2.29, O 2.44, O 2.48, Ca 2.68", "next_site_eV": 0.06, "neighbours_there_Å": "O 2.00, O 2.21, Si 2.26, O 2.34, O 2.65", "guest_moves_Å": 2.1, "film's_largest_move_Å": 0.7, "lesser_sites_passed": 1}], "film's_bonds_changed_at_the_end": {"broken": {"Mg–O": 2, "Si–O": 1}, "made": {"Ca–O": 2, "Mg–O": 2}}, "lasting_change_in_the_film_eV": 0.03}}, "cell 2": {"search": "4 paths that a learned potential proposed, 205 pulls (19 of them drawing together atoms of the film that had lost a bond) and 10 bands met 96 sites and 23 converged saddles, in 7,627 force calls, of which the last 4,071 gained little or nothing.", "barrier_eV": {"r²SCAN": 2.36, "r²SCAN+rVV10": 2.35, "PBEsol": 2.11, "HSE06": 2.26, "DD-PBE0": 2.29}, "r²SCAN": {"lowest_site": {"film's_bonds_changed": {"broken": {"Ca–O": 1, "Mg–O": 1, "Si–O": 2}, "made": {"Ca–O": 2, "Mg–O": 1}}, "neighbours_Å": "O 2.06, Si 2.23, O 2.23, O 2.45", "guest's_Bader_charge_e": 0.0, "cell's_moment_μB": 1.0, "guest's_Hirshfeld_moment_μB": 0.85, "highest_filled_level": {"over_the_film's_valence_edge_eV": 1.56, "share_on_the_guest": 0.62}, "lowest_empty_level": {"over_the_film's_valence_edge_eV": 3.67, "share_on_the_guest": 0.72}, "film's_strain_energy_eV": 4.38, "atoms_within_3.6_Å_of_the_guest_xyz": "O -1.51 0.78 1.17; Si 1.09 -0.82 1.76; O 1.63 -0.74 -1.33; O -0.85 -2.28 -0.26; O -0.91 2.40 -1.03; Si -0.78 2.17 1.58; Si 1.86 0.63 -2.18; Mg 1.39 -2.51 -0.60; O 2.17 1.80 -1.00; O 0.57 2.81 1.07; O 1.59 -2.31 1.34; O 0.48 0.98 -2.94; O 2.36 0.16 2.06; O 0.15 -1.12 3.13; Mg -1.31 -2.68 1.66; Mg 0.74 3.31 -0.90"}, "highest_top": {"distance_from_the_lowest_site_Å": 3.8, "film's_bonds_changed_since_then": {"broken": {"Ca–O": 3, "Mg–O": 1}, "made": {"Ca–O": 2, "Mg–O": 1, "Si–O": 2}}, "neighbours_Å": "O 2.25, Si 2.33, O 2.34, O 2.37, Si 2.54, Ca 2.72, Si 2.85", "guest's_Bader_charge_e": -0.06, "cell's_moment_μB": 1.0, "guest's_Hirshfeld_moment_μB": 0.82, "highest_filled_level": {"over_the_film's_valence_edge_eV": 2.56, "share_on_the_guest": 0.82}, "lowest_empty_level": {"over_the_film's_valence_edge_eV": 3.99, "share_on_the_guest": 0.64}, "film's_strain_energy_eV": 0.95, "atoms_within_3.6_Å_of_the_guest_xyz": "O -0.97 -0.01 2.03; Si -1.46 -1.36 1.20; O -1.60 1.53 -0.76; O 0.21 0.43 -2.32; Si -0.36 1.82 -1.74; Ca 2.40 0.20 -1.26; O -0.35 -2.59 0.81; O 0.97 2.41 -0.92; Mg -1.91 1.66 1.14; O -2.64 -0.99 0.09; Si 1.28 -2.50 0.49; O 1.80 -2.09 -0.99; O 2.00 -1.67 1.68; O -0.27 2.76 1.49; Si 1.04 3.18 0.53"}, "hops": [{"top_eV": 1.7, "neighbours_at_the_top_Å": "O 2.03, O 2.06, O 2.43, Si 2.45, Mg 2.99, Ca 3.43", "next_site_eV": 0.57, "neighbours_there_Å": "O 2.16, O 2.19, O 2.29, Mg 2.56, Ca 3.62", "guest_moves_Å": 2.0, "film's_largest_move_Å": 1.5, "lesser_sites_passed": 1}, {"top_eV": 2.36, "neighbours_at_the_top_Å": "O 2.25, Si 2.33, O 2.34, O 2.37, Si 2.54, Ca 2.72, Si 2.85", "next_site_eV": 0.84, "neighbours_there_Å": "O 2.12, O 2.17, Mg 2.63, O 2.63, Mg 2.79", "guest_moves_Å": 5.1, "film's_largest_move_Å": 0.3, "lesser_sites_passed": 1}, {"top_eV": 1.99, "neighbours_at_the_top_Å": "O 2.33, O 2.39, O 2.45, O 2.49, Si 2.51, Ca 2.66", "next_site_eV": 1.38, "neighbours_there_Å": "O 2.26, O 2.31, O 2.39, Si 2.52, Ca 2.78, Ca 2.99", "guest_moves_Å": 2.9, "film's_largest_move_Å": 0.7, "lesser_sites_passed": 1}, {"top_eV": 2.1, "top_is": "the highest point of a pull or a band, as no saddle converged", "neighbours_at_the_top_Å": "O 2.07, O 2.07, Ca 2.72, Ca 2.96", "next_site_eV": 1.61, "neighbours_there_Å": "O 1.95, O 2.00, Si 2.26, Ca 3.14", "guest_moves_Å": 2.7, "film's_largest_move_Å": 1.7, "lesser_sites_passed": 1}], "film's_bonds_changed_at_the_end": {"broken": {"Ca–O": 6, "Mg–O": 2}, "made": {"Ca–O": 5, "Mg–O": 2, "Si–O": 2}}, "lasting_change_in_the_film_eV": -1.02}}}, "run_times": ["further relaxations at one charge, in r²SCAN at the searches' cutoff, in our DFT code, 2 runs (111 atoms): 107 to 119 s each on one H100.", "a stretch of the search for hops, in r²SCAN at the searches' cutoff, in our DFT code, 5 runs (111 atoms): 699 to 3,062 s each on one H100.", "searches for saddles and their ends with a learned potential, and not DFT, 4 runs (111 atoms): 141 to 217 s each on one shared H100.", "saddles from proposed paths, in r²SCAN at the searches' cutoff, in our DFT code, 2 runs (111 atoms): 165 to 170 s each on one H100.", "bands that could complete a lower chain, in r²SCAN at the searches' cutoff, in our DFT code, 2 runs (111 atoms): 122 to 137 s each on one H100.", "relaxations of the film with the guest taken out, in r²SCAN at the searches' cutoff, in our DFT code, 3 runs (110 atoms): 189 to 475 s each on 4 vCPUs (AMD EPYC 9755).", "single points in r²SCAN, with the search for lower states, in our DFT code, 9 runs (110 to 111 atoms): 54 to 760 s each on 8 vCPUs (AMD EPYC 9755).", "single points in r²SCAN, then r²SCAN+rVV10, then PBEsol, with the search for lower states, in our DFT code, 5 runs (111 atoms): 171 to 288 s each on 8 vCPUs (AMD EPYC 9755).", "single points in HSE06, then DD-PBE0, with the search for lower states, in our DFT code, 5 runs (111 atoms): 28 to 48 s each on one H100."]}